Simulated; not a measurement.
{"formula": "Nb2Fe3Ga", "space_group": "P6_3/mmc", "property": "electric field gradients and quadrupole couplings", "method": {"name": "r²SCAN", "program": "dft", "known_error": "In our tests on 74 crystals, none a known magnet or with a U, 83 quadrupole couplings lay typically 10% from the measured ones, but small ones can be far off, and in four salts with nearly degenerate d orbitals Fe's Mössbauer splittings were mostly 1.6 to 3 times too large."}, "notes": ["The gradients are for atoms at rest. Vzz is the tensor's principal value of largest size. A coupling is the size of eQVzz/h, for the isotope's tabulated quadrupole moment Q (Stone, IAEA, INDC(NDS)-0833, 2021).", "The gradients are those of the magnetic state, whose order, uneven filling of the orbitals or slight distortion can give a site a gradient or an asymmetry that the structure's symmetry forbids. Where it makes a site's atoms differ, the largest is given. An NQR line leaves out the hyperfine field of that order, which would split it.", "The remaining notes are on the crystal's structure and ground state.", "r²SCAN puts the magnetic metals Cr, Fe and Co too low in energy beside many of their compounds, so one that has been made can seem unstable, most of all where that element is among its competing phases.", "r²SCAN can give a metal moments that are too large, or that the real one lacks, and can choose the wrong order."], "caution": "Some of these results are doubtful; see the notes after them.", "values": {"sites": {"Nb": {"Vzz_1e21_V_per_m2": -1.02, "asymmetry": 0.0, "isotope": "93Nb", "quadrupole_coupling_size_MHz": 7.9, "highest_NQR_line_MHz": 1.32}, "Fe": {"Vzz_1e21_V_per_m2": -4.45, "asymmetry": 0.33}, "Ga": {"Vzz_1e21_V_per_m2": -3.78, "asymmetry": 0.0, "Vzz_axis": "along c", "isotope": "69Ga", "quadrupole_coupling_size_MHz": 15.6, "highest_NQR_line_MHz": 7.82}}}, "structure": {"cell": {"a": 4.866, "c": 8.13}, "sites": [["Nb", "4f", "1/3", "2/3", 0.0634], ["Fe", "6h", 0.8286, 0.6572, 0.25], ["Ga", "2a", 0, 0, 0]], "relaxed_in": "r²SCAN", "starting_structure": "a calculated one, made by putting other elements into a structure from the Materials Project or the Crystallography Open Database and relaxing it with the learned potential PET-OMat"}, "ground_state": {"method": "r²SCAN", "program": "dft", "energy_above_hull_meV_per_atom": 7, "magnetic_order": "antiferromagnetic"}, "notes_on_the_results": {"notes": ["By Löwdin's projections, Ga's p orbital along the axis of Vzz holds 1.01 electrons, and the two across it 0.93 each on average. These counts move charge from anions to cations, so they compare only between sites with like neighbours, and to about 0.03 electron. In our tests an imbalance of under 0.2 electron followed the gradient poorly.", "At Nb and Fe, a coarser mesh of k-points may change the gradient by up to a quarter, or by 0.04 × 10²¹ V/m² where it is small."]}, "run_times": {"this_property": ["r²SCAN single point with electric field gradients, 2 runs (12 atoms, spin-polarised): 31 s (600 k-points) and 71 s (1,352 k-points) on 16 vCPUs (AMD EPYC).", "r²SCAN single point (12 atoms, 600 k-points, spin-polarised): 40 s on 16 vCPUs (AMD EPYC).", "Together these used 38 vCPU-minutes."]}}